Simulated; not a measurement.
{"formula": "K3Pt2O4", "space_group": "Cmcm", "property": "electric field gradients and quadrupole couplings", "method": {"name": "r²SCAN", "program": "dft", "known_error": "In our tests on 74 crystals, none a known magnet or with a U, 83 quadrupole couplings lay typically 10% from the measured ones, but small ones can be far off, and in four salts with nearly degenerate d orbitals Fe's Mössbauer splittings were mostly 1.6 to 3 times too large."}, "notes": ["The gradients are for atoms at rest. Vzz is the tensor's principal value of largest size. A coupling is the size of eQVzz/h, for the isotope's tabulated quadrupole moment Q (Stone, IAEA, INDC(NDS)-0833, 2021). A site's number counts its element's sites in the structure's order.", "Spin–orbit coupling is left out, which can move the gradients at and beside Pt. In our tests it moved some heavy elements' by next to nothing, and Bi's in Bi₂Se₃ by over half.", "The gradients are those of the magnetic state, whose order, uneven filling of the orbitals or slight distortion can give a site a gradient or an asymmetry that the structure's symmetry forbids. Where it makes a site's atoms differ, the largest is given. An NQR line leaves out the hyperfine field of that order, which would split it.", "The remaining notes are on the crystal's structure and ground state.", "The ground state's two gaps alone don't show whether spin–orbit coupling has inverted the bands.", "r²SCAN can choose the wrong magnetic order, or give one to a crystal that really has none."], "caution": "Some of these results are doubtful; see the notes after them.", "structure": {"cell": {"a": 6.06, "b": 9.278, "c": 11.522}, "sites": [["K", "4c", 0, 0.2825, 0.25], ["K", "8f", 0, 0.354, 0.5666], ["Pt", "4a", 0, 0, 0], ["Pt", "4c", 0, 0.9163, 0.25], ["O", "16h", 0.2094, 0.0878, 0.6139]], "relaxed_in": "r²SCAN", "starting_structure": "a measured one from the Crystallography Open Database"}, "values": {"sites": {"K1": {"Vzz_1e21_V_per_m2": 0.88, "asymmetry": 0.67, "Vzz_axis": "along b", "isotope": "39K", "quadrupole_coupling_size_MHz": 1.28, "highest_NQR_line_MHz": 0.687}, "K2": {"Vzz_1e21_V_per_m2": 1.75, "asymmetry": 0.58, "Vzz_axis": "at 43° to its shortest bond (to O)", "isotope": "39K", "quadrupole_coupling_size_MHz": 2.55, "highest_NQR_line_MHz": 1.34}, "Pt1": {"Vzz_1e21_V_per_m2": null}, "Pt2": {"Vzz_1e21_V_per_m2": null}, "O": {"Vzz_1e21_V_per_m2": -7.44, "asymmetry": 0.73, "isotope": "17O", "quadrupole_coupling_size_MHz": 4.61, "highest_NQR_line_MHz": 1.27}}}, "ground_state": {"method": "r²SCAN", "program": "dft", "energy_above_hull_meV_per_atom": 0, "magnetic_order": "ferromagnetic", "kind_of_order_is_decided_in_this_method": false}, "notes_on_the_results": {"notes": ["In 10²¹ V/m², Vzz comes out as +19.6 (asymmetry 0.07) at Pt1 and +13.5 (asymmetry 0.22) at Pt2. That isn't given as a value, since it's what is left of large parts that cancel, on which our codes have disagreed.", "The remaining notes are on the crystal's structure and ground state.", "The magnetic order is undecided, since the lowest states are too close to rank with confidence.", "In r²SCAN, a gap as narrow as this crystal's is often half the real one, or less."]}, "run_times": {"this_property": ["r²SCAN single point with electric field gradients, 2 runs (18 atoms, spin-polarised): 34 s (288 k-points) and 73 s (576 k-points) on 16 vCPUs (AMD EPYC)."]}}